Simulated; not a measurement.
{"formula": "YPd2Au5", "space_group": "Pbam", "property": "Bader charges", "method": {"name": "r²SCAN, with Bader's analysis of the density", "program": "our DFT code", "known_error": "In our tests on over 100 crystals, our DFT code's and VASP's mean charges of an element differed by 0.01 e in the median, and by about 0.3 e at most, in perchlorates, where our DFT code's match a calculation with all the electrons."}, "notes": ["Sites are numbered by element in the order of the structure's list, and are given only where an element's atoms differ by 0.05 e or more.", "A Bader charge is not an oxidation state: in a salt it's usually smaller, and in an alloy it also counts how the atoms share the space.", "Our own script averages the atoms' charges, and gives any maximum of the density on a bond between two like atoms of a non-metal or metalloid to those atoms.", "Electrons between the atoms, as in an electride, count as an atom's unless the density has a maximum there.", "The values leave out spin–orbit coupling."], "structure": {"cell": {"a": 5.851, "b": 11.697, "c": 4.162}, "sites": [["Y", "2a", 0, 0, 0], ["Pd", "4h", 0.2458, 0.376, 0.5], ["Au", "2c", 0, 0.5, 0], ["Au", "4g", -0.0013, 0.2495, 0], ["Au", "4h", 0.2446, 0.629, 0.5]], "relaxed_in": "r²SCAN", "starting_structure": "a calculated one from the Alexandria database"}, "values": {"mean_charges_e": {"Y": 1.83, "Pd": -0.16, "Au": -0.3}, "charges_of_unlike_sites_e": {"Au1": -0.35, "Au2": -0.22, "Au3": -0.36}, "mean_basin_volumes_Å3": {"Y": 13.0, "Pd": 17.0, "Au": 19.1}}, "ground_state": {"method": "r²SCAN", "program": "our DFT code", "energy_above_hull_meV_per_atom": 15, "magnetic_order": "none"}, "run_times": {"this_property": ["Our DFT code, r²SCAN single point with Bader charges (16 atoms, 288 k-points): 19 s on 16 vCPUs (AMD EPYC)."]}}